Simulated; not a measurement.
{"formula": "LaAgO3", "space_group": "Pbcm", "property": "band gap under pressure", "method": {"name": "r²SCAN, from cells of slightly less and more volume with the shape and atoms relaxed, at 0 K", "program": "dft", "known_error": "In our tests of r²SCAN on nine mostly stiff crystals without moments, the gap's dE/d ln V was on average 1.0 eV from the measured one and its dE/dP 7 meV per GPa, though a soft crystal's error per GPa can be many times that."}, "notes": ["The remaining notes are on the crystal's structure and ground state.", "In our tests on oxides and fluorides of Cu or Ag that is beyond divalent, the gap in r²SCAN was typically 45 to 65% narrower than HSE06's, which may itself be too wide."], "caution": "The crystal's structure or ground state is in some doubt; see the notes after the results.", "structure": {"cell": {"a": 4.018, "b": 13.094, "c": 5.7}, "sites": [["Ag", "4d", 0.0773, 0.1721, 0.25], ["La", "4d", 0.2623, 0.9182, 0.25], ["O", "4c", 0.8305, 0.25, 0], ["O", "8e", 0.255, 0.0796, 0.0068]], "relaxed_in": "r²SCAN", "starting_structure": "a calculated one from the Open Quantum Materials Database"}, "values": {"gap_slope_with_pressure_meV_per_GPa": 10.5, "gap_slope_with_log_volume_eV": -1.14, "least_direct_gap_slope_with_log_volume_eV": -1.14, "hydrostatic_bulk_modulus_GPa": 109}, "ground_state": {"method": "r²SCAN", "program": "dft", "energy_above_hull_meV_per_atom": 0, "band_gap_eV": 1.55, "magnetic_order": "none"}, "notes_on_the_results": {"notes": ["With 2% less and more volume (steps of 0.02 in ln V), and the shape and atoms relaxed, the pressure changes by +2.27 and −2.10 GPa, which is a bulk modulus of 109 GPa. Each 1% of volume changes a by 0.46%, b by 0.38% and c by 0.15%.", "The r²SCAN gap changes by +23 meV when squeezed and by −23 meV when stretched, so dE/d ln V is −1.14 eV and dE/dP is 10.5 meV per GPa.", "The gap stays direct, so the least direct gap has nearly the same slope.", "The remaining notes are on the crystal's structure and ground state.", "Learned potentials relaxed some other structures of this formula and put them higher, and DFT didn't calculate them, so one may still be lower."]}, "run_times": {"this_property": ["r²SCAN relaxation in a fixed cell, 6 runs (20 atoms, 140 k-points): from 13 s (3 steps) to 27 s (4 steps) on 16 vCPUs (AMD EPYC), summing to 1.8 min.", "r²SCAN single point with band energies, 2 runs (20 atoms, 32 k-points, bands at 35 k-points): 9 s each on 16 vCPUs (AMD EPYC).", "r²SCAN single point with band energies (20 atoms, 32 k-points, bands at 25 k-points): 23 s on 4 vCPUs (AMD EPYC).", "Together these used 36 vCPU-minutes."]}}